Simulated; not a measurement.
{"formula": "C10H10O2", "space_group": "P-1", "property": "electric field gradients and quadrupole couplings", "method": {"name": "r²SCAN+rVV10", "program": "dft", "known_error": "In our tests on 74 crystals, 83 quadrupole couplings of various elements lay typically 10% from the measured ones, and within 25% four times in five, though small ones can be far off."}, "notes": ["The gradients are for atoms at rest. Vzz is the tensor's principal value of largest size. A coupling is the size of eQVzz/h, for the isotope's tabulated quadrupole moment Q (Stone, IAEA, INDC(NDS)-0833, 2021). A site's number counts its element's sites in the structure's order.", "Our tests had no ²H. Where water or a CH₃, NH₃ or NH₄ group turns, a measured coupling is an average, and can be far smaller.", "The remaining notes are on the crystal's structure and ground state.", "In a crystal of molecules, the gap in r²SCAN+rVV10 was typically 35 to 45% narrower than by G₀W₀ in our tests."], "structure": {"cell": {"a": 7.24, "b": 7.114, "c": 8.724, "alpha": 96.56, "beta": 96.43, "gamma": 116.12}, "sites": [["C", "2i", 0.0387, 0.247, 0.1933], ["C", "2i", 0.0502, 0.2584, 0.0407], ["C", "2i", 0.0772, 0.7586, 0.2369], ["C", "2i", 0.1133, 0.7622, 0.0809], ["C", "2i", 0.2101, 0.2722, 0.3102], ["C", "2i", 0.2325, 0.7759, 0.3568], ["C", "2i", 0.3067, 0.781, 0.051], ["C", "2i", 0.4215, 0.3189, 0.2717], ["C", "2i", 0.4225, 0.7969, 0.3233], ["C", "2i", 0.4603, 0.7995, 0.1697], ["H", "2i", 0.1044, 0.7841, 0.7623], ["H", "2i", 0.1132, 0.2521, 0.6225], ["H", "2i", 0.1958, 0.2857, 0.0025], ["H", "2i", 0.2012, 0.773, 0.4755], ["H", "2i", 0.3352, 0.7808, 0.9318], ["H", "2i", 0.4336, 0.17, 0.2578], ["H", "2i", 0.3909, 0.1857, 0.8549], ["H", "2i", 0.4521, 0.3865, 0.1661], ["H", "2i", 0.4578, 0.1909, 0.5836], ["H", "2i", 0.4588, 0.5708, 0.6294], ["O", "2i", 0.1083, 0.2616, 0.7352], ["O", "2i", 0.1835, 0.2522, 0.4465]], "relaxed_in": "r²SCAN+rVV10", "starting_structure": "a measured one from the Crystallography Open Database"}, "values": {"sites": {"C1": {"Vzz_1e21_V_per_m2": 1.95, "asymmetry": 0.61}, "C2": {"Vzz_1e21_V_per_m2": 4.26, "asymmetry": 0.22}, "C3": {"Vzz_1e21_V_per_m2": -3.58, "asymmetry": 0.26}, "C4": {"Vzz_1e21_V_per_m2": 1.62, "asymmetry": 0.45}, "C5": {"Vzz_1e21_V_per_m2": 4.99, "asymmetry": 0.31}, "C6": {"Vzz_1e21_V_per_m2": 1.96, "asymmetry": 0.38}, "C7": {"Vzz_1e21_V_per_m2": 3.17, "asymmetry": 0.18}, "C8": {"Vzz_1e21_V_per_m2": 0.72, "asymmetry": 0.47}, "C9": {"Vzz_1e21_V_per_m2": 3.56, "asymmetry": 0.04}, "C10": {"Vzz_1e21_V_per_m2": 2.48, "asymmetry": 0.09}, "H1": {"Vzz_1e21_V_per_m2": 2.87, "asymmetry": 0.08, "isotope": "2H", "quadrupole_coupling_size_MHz": 0.198, "highest_NQR_line_MHz": 0.152}, "H2": {"Vzz_1e21_V_per_m2": 3.22, "asymmetry": 0.14, "isotope": "2H", "quadrupole_coupling_size_MHz": 0.223, "highest_NQR_line_MHz": 0.175}, "H3": {"Vzz_1e21_V_per_m2": 2.86, "asymmetry": 0.05, "isotope": "2H", "quadrupole_coupling_size_MHz": 0.198, "highest_NQR_line_MHz": 0.15}, "H4": {"Vzz_1e21_V_per_m2": 2.87, "asymmetry": 0.08, "isotope": "2H", "quadrupole_coupling_size_MHz": 0.198, "highest_NQR_line_MHz": 0.153}, "H5": {"Vzz_1e21_V_per_m2": 2.9, "asymmetry": 0.07, "isotope": "2H", "quadrupole_coupling_size_MHz": 0.2, "highest_NQR_line_MHz": 0.154}, "H6": {"Vzz_1e21_V_per_m2": 2.75, "asymmetry": 0.03, "isotope": "2H", "quadrupole_coupling_size_MHz": 0.19, "highest_NQR_line_MHz": 0.144}, "H7": {"Vzz_1e21_V_per_m2": 2.88, "asymmetry": 0.06, "isotope": "2H", "quadrupole_coupling_size_MHz": 0.199, "highest_NQR_line_MHz": 0.152}, "H8": {"Vzz_1e21_V_per_m2": 2.87, "asymmetry": 0.04, "isotope": "2H", "quadrupole_coupling_size_MHz": 0.198, "highest_NQR_line_MHz": 0.15}, "H9": {"Vzz_1e21_V_per_m2": 2.76, "asymmetry": 0.05, "isotope": "2H", "quadrupole_coupling_size_MHz": 0.191, "highest_NQR_line_MHz": 0.145}, "H10": {"Vzz_1e21_V_per_m2": 2.75, "asymmetry": 0.03, "isotope": "2H", "quadrupole_coupling_size_MHz": 0.19, "highest_NQR_line_MHz": 0.144}, "O1": {"Vzz_1e21_V_per_m2": 14.6, "asymmetry": 0.55, "Vzz_axis": "at 45° to the line to its nearest atom, an H", "isotope": "17O", "quadrupole_coupling_size_MHz": 9.05, "highest_NQR_line_MHz": 2.58}, "O2": {"Vzz_1e21_V_per_m2": -17.1, "asymmetry": 0.04, "Vzz_axis": "at 89° to its shortest bond (to C)", "isotope": "17O", "quadrupole_coupling_size_MHz": 10.6, "highest_NQR_line_MHz": 3.18}}}, "ground_state": {"method": "r²SCAN+rVV10", "program": "dft", "energy_above_hull_meV_per_atom": 181, "magnetic_order": "none"}, "notes_on_the_results": {"notes": ["By Löwdin's projections, O1's p orbital along the axis of Vzz holds 1.34 electrons, and the two across it 1.76 each on average; O2's p orbital along the axis of Vzz holds 1.87 electrons, and the two across it 1.46 each on average. These counts move charge from anions to cations, so they compare only between sites with like neighbours, and to about 0.03 electron. In our tests such counts followed large changes of a gradient, but not always those of about 10%.", "The remaining notes are on the crystal's structure and ground state.", "Its volume ends 8% smaller than in the measured structure from which it began. The calculation leaves out thermal and zero-point expansion."]}, "run_times": {"this_property": ["r²SCAN+rVV10 single point with electric field gradients (44 atoms, 120 k-points): 30 s on 16 vCPUs (Intel Xeon).", "r²SCAN+rVV10 single point (44 atoms, 120 k-points): 23 s on 16 vCPUs (AMD EPYC).", "Together these used 14 vCPU-minutes."]}}